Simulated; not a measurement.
{"step": "Ta(NH2)(HF)F4* → Ta(NH2)F4* + HF*", "face": "ε-TaN(10-11)", "about": "Part of a network of reactions for the thermal atomic layer deposition of TaN on itself. The slab was cut from the crystal at rev-vdW-DF2's lattice (a = 5.210, c = 2.913 Å), and is 9.2 Å thick, with its lowest 58% of atoms held and N outermost. In rev-vdW-DF2 it had the lowest surface energy of 12 endings with the film's own formula, of 4 low-index faces that aren't polar, each in its smallest cell. In rev-vdW-DF2's tests of this slab with Cl, CO and an adatom, a finer k-mesh than the energies' moved an energy of adsorption by up to 0.02 eV (0.7%), a wider cell (where the site was the same) by 0.006 eV (0.3%), and more held layers by 0.03 eV (1.1%), where the percentages are of those energies' mean size. Vibrations are taken on a rigid slab, so by the reduced mass the stretch of a bond to one of its N, other than H's, can be a quarter or more too low. The film is taken to be this form of the crystal, though it may grow in another, or be amorphous.", "method": "Plane-wave PAW DFT in our DFT code. rev-vdW-DF2 made the structures and vibrations, from starts that learned potentials proposed, and r²SCAN+rVV10, optB88-vdW and RPBE are single points on those structures. optB88-vdW is close kin to rev-vdW-DF2, so their agreement shows little, and RPBE has no dispersion, so it binds large fragments too weakly. A star marks what is adsorbed. Each fragment is alone in its cell on a clean face, where a film that grows is crowded and rough. Energies are electronic, with no zero-point energy unless they say so. The slab is Ta48N48, with its lowest 56 atoms held, in a cell of 1.12 nm² by 30 Å, with a dipole correction. Its k-mesh is 2×2 shifted for structures and 3×3 shifted for energies, which are extrapolated from a Gaussian smearing of 0.2 eV. Each energy had a search for lower electronic states. rev-vdW-DF2's also tested for a magnet, and the other methods have spin only where it found one. Wavenumbers are with the slab held still, so by the reduced mass the stretch of a bond to one of its atoms is too low, by up to about half where that atom is much the lighter. Reactants and products are each at their lowest found, and apart, from runs that aren't among those timed here. Atoms count as bonded within 1.22 times the sum of their covalent radii plus 0.1 Å, and hollows of different stacking aren't told apart.", "search": "The learned potential PET-MAD began 18 scans and 40 guesses with the bonds half made, and refined the lowest, which it also tried at 24 other places. Another learned potential climbed from 32 copies of the lowest tops. A second search began from a low pose of Ta(NH2)(HF)F4* that DFT had relaxed. DFT tried 5 of the lowest paths, and a lower one may exist. Moves between sites and conformers are taken to be faster than the step. One calculator jumped between all these structures, which is the likely cause of any warning on its trajectory's energy.", "known_errors": ["Against 15 barriers of small molecules on Ru, Rh, Ir and NiAl, derived from measurements (three are those of functionals that match molecular beams, one of them RPBE), the mean absolute error was 0.41 eV (46% of the mean size) in rev-vdW-DF2, 0.50 (55%) in r²SCAN+rVV10, 0.35 (39%) in optB88-vdW and 0.16 (18%) in RPBE. On average rev-vdW-DF2 put the 7 from the gas 0.56 eV (77%) too low, the 5 splittings on the surface 0.29 eV (31%) too low and the 3 recombinations 0.28 eV (22%) too high. In rev-vdW-DF2, 29 differences between them of over 0.2 eV (0.87 on average) were 58% off, and 86% had the right sign. So rev-vdW-DF2 missed our pass mark (0.2 eV and 25%, with differences under 50% off and 85% right in sign). RPBE met it. Trends between faces are barely tested. No measured case had a halogen, a precursor or a large ligand, or was on Mo or a silicide.", "In all 26 whole reactions that were checked against tabulated enthalpies (of metal halides, carbonyls and RuO₄), all four methods put the way from the gaseous precursor to the film too far uphill, by a mean 1.6 to 1.9 eV a molecule (47% to 57% of the mean size). Their spread doesn't show this error, and how it's shared among the steps is unknown.", "A random 162 steps were searched again on PET-MAD alone, about three times as hard and from another seed. In rev-vdW-DF2 its top was over 0.1 eV lower (about 14% of a typical barrier) in 24, and that much higher in 11. Only 10 of the lower ones were converged saddles that lead to the products, and those were at most 0.5 eV lower.", "As a test of the program alone, VASP made r²SCAN+rVV10 single points on the same structures for 1099 steps of smaller fragments without spin. Its barriers differed from our DFT code's by a mean 0.004 eV (0.6% of their mean size), and by at most 0.03."], "outcome": "In DFT a rough band between a minimum of the reactants and one of the products showed no saddle above both, so the top is the highest minimum on it.", "top_above_the_reactants_eV": {"rev-vdW-DF2": 0.01, "r²SCAN+rVV10": 0.08, "optB88-vdW": 0.02, "RPBE": -0.16, "range": "0.24 eV, of values near zero (0.07 eV without RPBE)"}, "rates": {"about": "By transition-state theory, at kT/h over the highest in free energy of the top and the two sides, with no tunnelling, diffusion or count of equivalent paths. Where two fragments meet, a constant is per site, and is to be multiplied by both coverages. The adsorbate's atoms vibrate harmonically on a rigid slab, with imaginary modes and those under 50 cm⁻¹ raised to that, which understates the entropy of what is loosely bound.", "°C": [200, 300, 400], "forward": "In every method its free energy only falls, so it's at the theory's ceiling of kT/h, about 1e13 per s."}, "in_rev-vdW-DF2": {"apart": {"Ta(NH2)(HF)F4*": "Ta to 1 N and 4 Ta; F to 1 Ta (×2); N to 1 Ta", "Ta(NH2)F4*": "Ta to 1 N and 4 Ta; F to 1 Ta (×2); N to 1 Ta"}, "along_the_path": {"before": {"eV_against_the_top_on_the_structures_mesh": -0.01, "parting_Ta1–F2_Å": 2.51, "bonded": "Ta to 1 N and 4 Ta; F to 1 Ta (×2); N to 1 Ta"}, "top": {"eV_against_the_top_on_the_structures_mesh": 0.0, "parting_Ta1–F2_Å": 3.31, "bonded": "Ta to 1 N and 4 Ta; F to 1 Ta (×2); N to 1 Ta"}, "after": {"eV_against_the_top_on_the_structures_mesh": 0.0, "parting_Ta1–F2_Å": 3.31, "bonded": "Ta to 1 N and 4 Ta; F to 1 Ta (×2); N to 1 Ta"}}, "at_the_top": {"bonds_to_the_slab_Å": {"Ta1–N(s)": [2.2], "Ta1–Ta(s)": [2.9, 3.09, 3.4, 3.46], "F5–Ta(s)": [2.1], "F6–Ta(s)": [2.07], "N8–Ta(s)": [2.15]}, "own_bonds_Å": {"Ta1–F4": 1.97, "Ta1–F5": 2.14, "Ta1–F6": 2.11, "Ta1–F7": 1.89, "Ta1–N8": 2.24}, "bader_charge_e": -0.89, "bader_charges_e": {"Ta1": 2.37, "F2": -0.74, "F4": -0.68, "F5": -0.73, "F6": -0.7, "F7": -0.65, "N8": -1.26}, "work_function_eV": {"clean": 4.28, "with_it": 5.23}, "d_band_centre_of_the_bonded_atoms_when_clean_eV": 0.9, "largest_move_of_a_slab_atom_Å": 0.17, "wavenumbers_cm-1": "17 49 64 72 100 124 138 158 185 231 243 252 290 328 367 385 421 450 485 514 556 578 614 696 801 863 1491 3339 3419 3579", "structure_Å": "Ta1 0.00 0.00 1.48; F2 1.05 -2.01 3.88; H3 0.41 -1.31 4.00; F4 -0.55 -0.03 3.37; F5 -2.12 0.20 1.26; F6 -0.82 -1.95 1.51; F7 1.67 0.60 2.12; N8 -0.59 2.15 1.61; H9 0.10 2.64 2.20; H10 -1.49 2.19 2.11; Ta(s) 0.79 0.28 -1.29; Ta(s) -2.62 0.22 -0.78; Ta(s) -0.49 -2.32 -0.50; Ta(s) -0.39 2.78 -0.44; N(s) 1.20 -1.23 0.11"}}, "notes": ["HF* has no energy, as it relaxed to F* + H*.", "In RPBE the top lies below the reactants or the products, so the barrier is only the rise to the higher of those."], "doubts": ["Some of these results are doubtful; see the notes after them."], "notes_on_the_results": {"doubts": ["No minimum was found for HF on this face, so the barrier leaves out the products. With HF as a gas they lie 0.33 eV above the reactants in rev-vdW-DF2, and 0.32 eV above this top, so freeing it takes at least that much more."]}, "run_times": ["a search for a fragment's poses with the learned potential PET-MAD (106 atoms): 975 s on 16 vCPUs (AMD EPYC).", "a search for a step's saddles with the learned potential PET-MAD, 2 runs (106 atoms): 1,983 to 2,422 s each on 16 vCPUs (AMD EPYC, Intel Xeon).", "rev-vdW-DF2 search for a saddle and its ends in our DFT code, with the learned potential PET-MAD choosing the steps, 3 runs (106 atoms): 415 to 2,855 s each on 16 vCPUs (AMD EPYC).", "rev-vdW-DF2 relaxation of a slab in our DFT code (96 atoms): 72 s on 16 vCPUs (AMD EPYC).", "rev-vdW-DF2 single point on a slab in our DFT code, with a search for lower electronic states, 3 runs (96 to 106 atoms): 60 to 842 s each on 16 vCPUs (AMD EPYC).", "r²SCAN+rVV10 single point on a slab in our DFT code, with a search for lower electronic states, 2 runs (96 to 106 atoms): 316 to 321 s each on 16 vCPUs (AMD EPYC).", "optB88-vdW single point on a slab in our DFT code, with a search for lower electronic states, 2 runs (96 to 106 atoms): 95 to 140 s each on 16 vCPUs (AMD EPYC).", "RPBE single point on a slab in our DFT code, with a search for lower electronic states, 2 runs (96 to 106 atoms): 107 to 168 s each on 16 vCPUs (AMD EPYC, Intel Xeon).", "searches for saddles and their ends with a learned potential, and not DFT (106 atoms): 37 s on one shared H100.", "rev-vdW-DF2 force constants of an adsorbate by finite differences in our DFT code, 2 runs (106 atoms): 1,148 to 1,584 s each on 16 vCPUs (Intel Xeon)."]}